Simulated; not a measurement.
{"material": "amorphous Ga₀.₆Hf₀.₄O₁.₇ on 4H-SiC", "family": "amorphous insulators on GaN and silicon carbide", "design": {"channel": "4H-SiC", "host": "Ga", "guest": "Hf", "share": 0.4, "nitrogen": 0}, "what": "one periodic stack of amorphous Ga₀.₆Hf₀.₄O₁.₇ and 4H-SiC(0001), with two interfaces", "formula": "Ga24Hf16C120H24O80Si120", "method": "Quenched from the melt with the learned potential PET-MAD, and partly relaxed in r²SCAN with the channel's inner planes held. The barriers use this stack's line-up, HSE06 edges for the channel, and dielectric-dependent PBE0 edges for the vibrating glass. The channel is two mirrored halves, whose backs are capped with hydrogen and face each other across a gap.", "check_against_measurements": {"summary": "Barriers for holes were compared with 18 photoemission values from three groups, mostly of simple oxides on GaN. A change of insulator within one group's values was 0.63 eV off, against 1.03 eV for predicting no change, but among the metal oxides alone it was hardly better than predicting no change. Barriers for electrons failed the same check (1.6 eV off, no better than no change), and oxynitrides, the interface's own dipole and the other properties are unchecked.", "properties": {"barrier for holes": {"bar": "missed, with an error in a change of 0.63 eV, where 0.5 was allowed and predicting no change gives 1.03", "least_change_taken_as_resolved": "0.65 eV"}}, "failed": {"barrier for electrons": "an error in a change of 1.63 eV, against a bar of 0.50 and 1.60 for predicting no change"}}, "known_limit": "Against 12 measured cases on GaN and SiC, ten of this method's conduction edges were within about 0.8 eV, as often high as low. MgO's was about 3 eV too low, and that of an oxide of Al and Ti 1.5 eV too high. So a change in the barrier for electrons between insulators was no better than predicting none.", "caveats": ["By our own rule, a cell is partly crystallised if its cations' strongest Bragg peak is over half a perfect crystal's. Glassy ones have 0.15 to 0.4 of it, and some lie between.", "The hybrid's gaps of these glasses can miss those of real films by about 2 eV either way. Silica's is 9.9 eV against a measured 8.9 (Afanas'ev and Stesmans, 2000), and MgO's barriers on GaN are 2.3 eV for holes and 0.1 for electrons, against a measured 1.2 and 2.8 (Supardan and colleagues, 2019)."], "quench_ps": 13.8, "partly_crystallised": false, "strongest_bragg_peak_of_the_cations": 0.314, "barriers_ev": {"electrons": -0.459, "holes": 2.651}, "r2scan_gap_at_one_k_point_ev": 2.006, "largest_force_left_ev_angstrom": 0.083, "structure_from_learned_potential": {"lattice_angstrom": [[9.228, 5.328, 0.0], [-9.228, 5.328, 0.0], [0.0, 0.0, 45.667]], "sites_fractional": [["Si", 0.9998, 0.5006, 0.6001], ["Si", 0.1681, 0.8391, 0.6007], ["Si", 0.0028, 0.0035, 0.6014], ["Si", 0.1665, 0.334, 0.6001], ["Si", 0.334, 0.668, 0.6009], ["Si", 0.3358, 0.1702, 0.6001], ["Si", 0.5022, 0.5011, 0.5995], ["Si", 0.6675, 0.8331, 0.6012], ["Si", 0.5014, 0.9992, 0.6004], ["Si", 0.6666, 0.3306, 0.6008], ["Si", 0.8365, 0.6681, 0.601], ["Si", 0.8352, 0.1683, 0.6003], ["C", 0.1664, 0.6696, 0.5873], ["C", 0.3349, 0.0024, 0.5867], ["C", 0.168, 0.1683, 0.5864], ["C", 0.3333, 0.5006, 0.5865], ["C", 0.5009, 0.833, 0.5867], ["C", 0.5025, 0.3337, 0.5863], ["C", 0.6695, 0.6679, 0.5869], ["C", 0.8355, 0.0014, 0.5874], ["C", 0.6681, 0.1662, 0.5863], ["C", 0.8325, 0.4989, 0.5868], ["C", 0.0013, 0.837, 0.5868], ["C", 0.0015, 0.3353, 0.5863], ["Si", 0.1665, 0.6674, 0.5454], ["Si", 0.3334, 0.0003, 0.5453], ["Si", 0.1667, 0.1667, 0.5451], ["Si", 0.3331, 0.5001, 0.5452], ["Si", 0.5002, 0.8331, 0.5454], ["Si", 0.5006, 0.3332, 0.5451], ["Si", 0.6673, 0.667, 0.5454], ["Si", 0.8337, 0.0001, 0.5456], ["Si", 0.6669, 0.1665, 0.5452], ["Si", 0.8327, 0.4995, 0.5453], ["Si", 0.0001, 0.8343, 0.5454], ["Si", 0.0002, 0.3338, 0.545], ["C", 0.1667, 0.5, 0.5313], ["C", 0.3333, 0.8333, 0.5313], ["C", 0.1667, 1.0, 0.5313], ["C", 0.3333, 0.3333, 0.5313], ["C", 0.5, 0.6667, 0.5313], ["C", 0.5, 0.1667, 0.5313], ["C", 0.6667, 0.5, 0.5313], ["C", 0.8333, 0.8333, 0.5313], ["C", 0.6667, 1.0, 0.5313], ["C", 0.8333, 0.3333, 0.5313], ["C", 0.0, 0.6667, 0.5313], ["C", 0.0, 0.1667, 0.5313], ["Si", 0.1667, 0.5, 0.4898], ["Si", 0.3333, 0.8333, 0.4898], ["Si", 0.1667, 1.0, 0.4898], ["Si", 0.3333, 0.3333, 0.4898], ["Si", 0.5, 0.6667, 0.4898], ["Si", 0.5, 0.1667, 0.4898], ["Si", 0.6667, 0.5, 0.4898], ["Si", 0.8333, 0.8333, 0.4898], ["Si", 0.6667, 1.0, 0.4898], ["Si", 0.8333, 0.3333, 0.4898], ["Si", 0.0, 0.6667, 0.4898], ["Si", 0.0, 0.1667, 0.4898], ["C", 0.1667, 0.6667, 0.476], ["C", 0.3333, 0.0, 0.476], ["C", 0.1667, 0.1667, 0.476], ["C", 0.3333, 0.5, 0.476], ["C", 0.5, 0.8333, 0.476], ["C", 0.5, 0.3333, 0.476], ["C", 0.6667, 0.6667, 0.476], ["C", 0.8333, 0.0, 0.476], ["C", 0.6667, 0.1667, 0.476], ["C", 0.8333, 0.5, 0.476], ["C", 0.0, 0.8333, 0.476], ["C", 0.0, 0.3333, 0.476], ["Si", 0.1667, 0.6667, 0.4347], ["Si", 0.3333, 0.0, 0.4347], ["Si", 0.1667, 0.1667, 0.4347], ["Si", 0.3333, 0.5, 0.4347], ["Si", 0.5, 0.8333, 0.4347], ["Si", 0.5, 0.3333, 0.4347], ["Si", 0.6667, 0.6667, 0.4347], ["Si", 0.8333, 0.0, 0.4347], ["Si", 0.6667, 0.1667, 0.4347], ["Si", 0.8333, 0.5, 0.4347], ["Si", 0.0, 0.8333, 0.4347], ["Si", 0.0, 0.3333, 0.4347], ["C", 1.0, 0.5, 0.421], ["C", 0.1667, 0.8333, 0.421], ["C", 0.0, 0.0, 0.421], ["C", 0.1667, 0.3333, 0.421], ["C", 0.3333, 0.6667, 0.421], ["C", 0.3333, 0.1667, 0.421], ["C", 0.5, 0.5, 0.421], ["C", 0.6667, 0.8333, 0.421], ["C", 0.5, 1.0, 0.421], ["C", 0.6667, 0.3333, 0.421], ["C", 0.8333, 0.6667, 0.421], ["C", 0.8333, 0.1667, 0.421], ["Si", 1.0, 0.5, 0.3795], ["Si", 0.1667, 0.8333, 0.3795], ["Si", 0.0, 0.0, 0.3795], ["Si", 0.1667, 0.3333, 0.3795], ["Si", 0.3333, 0.6667, 0.3795], ["Si", 0.3333, 0.1667, 0.3795], ["Si", 0.5, 0.5, 0.3795], ["Si", 0.6667, 0.8333, 0.3795], ["Si", 0.5, 1.0, 0.3795], ["Si", 0.6667, 0.3333, 0.3795], ["Si", 0.8333, 0.6667, 0.3795], ["Si", 0.8333, 0.1667, 0.3795], ["C", 0.1667, 0.6667, 0.3657], ["C", 0.3333, 0.0, 0.3657], ["C", 0.1667, 0.1667, 0.3657], ["C", 0.3333, 0.5, 0.3657], ["C", 0.5, 0.8333, 0.3657], ["C", 0.5, 0.3333, 0.3657], ["C", 0.6667, 0.6667, 0.3657], ["C", 0.8333, 0.0, 0.3657], ["C", 0.6667, 0.1667, 0.3657], ["C", 0.8333, 0.5, 0.3657], ["C", 0.0, 0.8333, 0.3657], ["C", 0.0, 0.3333, 0.3657], ["H", 0.1667, 0.6667, 0.3423], ["H", 0.3333, 0.0, 0.3423], ["H", 0.1667, 0.1667, 0.3423], ["H", 0.3333, 0.5, 0.3423], ["H", 0.5, 0.8333, 0.3423], ["H", 0.5, 0.3333, 0.3423], ["H", 0.6667, 0.6667, 0.3423], ["H", 0.8333, 0.0, 0.3423], ["H", 0.6667, 0.1667, 0.3423], ["H", 0.8333, 0.5, 0.3423], ["H", 0.0, 0.8333, 0.3423], ["H", 0.0, 0.3333, 0.3423], ["Si", 0.9985, 0.4981, 0.0014], ["Si", 0.1611, 0.8328, 0.0005], ["Si", 0.9954, 0.9953, 0.9997], ["Si", 0.1615, 0.3296, 0.0015], ["Si", 0.3314, 0.6666, 0.0034], ["Si", 0.3344, 0.1666, 0.001], ["Si", 0.4916, 0.4938, 0.9978], ["Si", 0.6623, 0.8318, 0.999], ["Si", 0.4903, 0.9949, 0.9987], ["Si", 0.6677, 0.3352, 0.9979], ["Si", 0.8305, 0.6617, 0.0004], ["Si", 0.8268, 0.1636, 0.9983], ["C", 0.1631, 0.6667, 0.0143], ["C", 0.3286, 0.9966, 0.0142], ["C", 0.1641, 0.1635, 0.0136], ["C", 0.3301, 0.4977, 0.0145], ["C", 0.4983, 0.8344, 0.0142], ["C", 0.5014, 0.3346, 0.0131], ["C", 0.6617, 0.6629, 0.012], ["C", 0.8297, 0.9989, 0.0129], ["C", 0.6597, 0.1637, 0.0118], ["C", 0.8318, 0.4972, 0.0141], ["C", 0.9953, 0.8297, 0.0144], ["C", 0.9936, 0.3292, 0.014], ["Si", 0.1657, 0.6669, 0.0556], ["Si", 0.3328, 0.9993, 0.0553], ["Si", 0.1661, 0.1659, 0.055], ["Si", 0.3335, 0.4994, 0.0554], ["Si", 0.5005, 0.8344, 0.0553], ["Si", 0.501, 0.3342, 0.0546], ["Si", 0.6655, 0.6658, 0.0543], ["Si", 0.8326, 1.0, 0.0545], ["Si", 0.6651, 0.1661, 0.0541], ["Si", 0.8327, 0.4992, 0.0552], ["Si", 0.9992, 0.8328, 0.0553], ["Si", 0.9983, 0.3321, 0.0552], ["C", 0.1667, 0.5, 0.0688], ["C", 0.3333, 0.8333, 0.0688], ["C", 0.1667, 1.0, 0.0688], ["C", 0.3333, 0.3333, 0.0688], ["C", 0.5, 0.6667, 0.0688], ["C", 0.5, 0.1667, 0.0688], ["C", 0.6667, 0.5, 0.0688], ["C", 0.8333, 0.8333, 0.0688], ["C", 0.6667, 1.0, 0.0688], ["C", 0.8333, 0.3333, 0.0688], ["C", 0.0, 0.6667, 0.0688], ["C", 0.0, 0.1667, 0.0688], ["Si", 0.1667, 0.5, 0.1103], ["Si", 0.3333, 0.8333, 0.1103], ["Si", 0.1667, 1.0, 0.1103], ["Si", 0.3333, 0.3333, 0.1103], ["Si", 0.5, 0.6667, 0.1103], ["Si", 0.5, 0.1667, 0.1103], ["Si", 0.6667, 0.5, 0.1103], ["Si", 0.8333, 0.8333, 0.1103], ["Si", 0.6667, 1.0, 0.1103], ["Si", 0.8333, 0.3333, 0.1103], ["Si", 0.0, 0.6667, 0.1103], ["Si", 0.0, 0.1667, 0.1103], ["C", 0.1667, 0.6667, 0.1241], ["C", 0.3333, 0.0, 0.1241], ["C", 0.1667, 0.1667, 0.1241], ["C", 0.3333, 0.5, 0.1241], ["C", 0.5, 0.8333, 0.1241], ["C", 0.5, 0.3333, 0.1241], ["C", 0.6667, 0.6667, 0.1241], ["C", 0.8333, 0.0, 0.1241], ["C", 0.6667, 0.1667, 0.1241], ["C", 0.8333, 0.5, 0.1241], ["C", 0.0, 0.8333, 0.1241], ["C", 0.0, 0.3333, 0.1241], ["Si", 0.1667, 0.6667, 0.1654], ["Si", 0.3333, 0.0, 0.1654], ["Si", 0.1667, 0.1667, 0.1654], ["Si", 0.3333, 0.5, 0.1654], ["Si", 0.5, 0.8333, 0.1654], ["Si", 0.5, 0.3333, 0.1654], ["Si", 0.6667, 0.6667, 0.1654], ["Si", 0.8333, 0.0, 0.1654], ["Si", 0.6667, 0.1667, 0.1654], ["Si", 0.8333, 0.5, 0.1654], ["Si", 0.0, 0.8333, 0.1654], ["Si", 0.0, 0.3333, 0.1654], ["C", 1.0, 0.5, 0.1791], ["C", 0.1667, 0.8333, 0.1791], ["C", 0.0, 0.0, 0.1791], ["C", 0.1667, 0.3333, 0.1791], ["C", 0.3333, 0.6667, 0.1791], ["C", 0.3333, 0.1667, 0.1791], ["C", 0.5, 0.5, 0.1791], ["C", 0.6667, 0.8333, 0.1791], ["C", 0.5, 1.0, 0.1791], ["C", 0.6667, 0.3333, 0.1791], ["C", 0.8333, 0.6667, 0.1791], ["C", 0.8333, 0.1667, 0.1791], ["Si", 1.0, 0.5, 0.2205], ["Si", 0.1667, 0.8333, 0.2205], ["Si", 0.0, 0.0, 0.2205], ["Si", 0.1667, 0.3333, 0.2205], ["Si", 0.3333, 0.6667, 0.2205], ["Si", 0.3333, 0.1667, 0.2205], ["Si", 0.5, 0.5, 0.2205], ["Si", 0.6667, 0.8333, 0.2205], ["Si", 0.5, 1.0, 0.2205], ["Si", 0.6667, 0.3333, 0.2205], ["Si", 0.8333, 0.6667, 0.2205], ["Si", 0.8333, 0.1667, 0.2205], ["C", 0.1667, 0.6667, 0.2344], ["C", 0.3333, 0.0, 0.2344], ["C", 0.1667, 0.1667, 0.2344], ["C", 0.3333, 0.5, 0.2344], ["C", 0.5, 0.8333, 0.2344], ["C", 0.5, 0.3333, 0.2344], ["C", 0.6667, 0.6667, 0.2344], ["C", 0.8333, 0.0, 0.2344], ["C", 0.6667, 0.1667, 0.2344], ["C", 0.8333, 0.5, 0.2344], ["C", 0.0, 0.8333, 0.2344], ["C", 0.0, 0.3333, 0.2344], ["H", 0.1667, 0.6667, 0.2578], ["H", 0.3333, 0.0, 0.2578], ["H", 0.1667, 0.1667, 0.2578], ["H", 0.3333, 0.5, 0.2578], ["H", 0.5, 0.8333, 0.2578], ["H", 0.5, 0.3333, 0.2578], ["H", 0.6667, 0.6667, 0.2578], ["H", 0.8333, 0.0, 0.2578], ["H", 0.6667, 0.1667, 0.2578], ["H", 0.8333, 0.5, 0.2578], ["H", 0.0, 0.8333, 0.2578], ["H", 0.0, 0.3333, 0.2578], ["O", 0.2109, 0.6454, 0.8621], ["Hf", 0.3405, 0.3726, 0.6627], ["Hf", 0.1664, 0.4397, 0.8748], ["Hf", 0.8381, 0.9963, 0.7723], ["Ga", 0.5392, 0.8659, 0.7291], ["O", 0.4995, 0.9971, 0.6358], ["O", 0.4486, 0.0475, 0.7931], ["O", 0.3618, 0.6644, 0.9138], ["O", 0.1159, 0.2161, 0.8666], ["O", 0.6944, 0.5289, 0.7324], ["O", 0.4932, 0.4897, 0.6348], ["Ga", 0.8214, 0.1746, 0.7113], ["O", 0.2013, 0.7256, 0.8059], ["O", 0.5509, 0.7738, 0.8586], ["Hf", 0.7257, 0.4527, 0.8144], ["Ga", 0.1265, 0.1458, 0.9051], ["Ga", 0.4738, 0.1165, 0.8322], ["O", 0.1989, 0.7014, 0.6904], ["O", 0.8152, 0.1641, 0.9625], ["Hf", 0.7459, 0.9345, 0.8413], ["O", 0.0211, 0.8351, 0.6893], ["O", 0.6471, 0.834, 0.9635], ["O", 0.3486, 0.4098, 0.7454], ["O", 0.4479, 0.9367, 0.8416], ["O", 0.3735, 0.8317, 0.7509], ["Ga", 0.8452, 0.3383, 0.66], ["O", 0.8521, 0.504, 0.687], ["O", 0.3288, 0.6723, 0.9674], ["O", 0.668, 0.2787, 0.8402], ["O", 0.5181, 0.6882, 0.7397], ["O", 0.3241, 0.661, 0.6359], ["Hf", 0.966, 0.775, 0.8743], ["O", 0.906, 0.6057, 0.8461], ["Ga", 0.4602, 0.1817, 0.7667], ["O", 0.3585, 0.1865, 0.8402], ["O", 0.0172, 0.0191, 0.6382], ["O", 0.3494, 0.0491, 0.6836], ["O", 0.5956, 0.5364, 0.8282], ["O", 0.3742, 0.5411, 0.6883], ["O", 0.6666, 0.8288, 0.6362], ["Ga", 0.4153, 0.3774, 0.928], ["O", 0.9449, 0.0997, 0.9137], ["Hf", 0.0037, 0.6704, 0.6636], ["Ga", 0.4877, 0.8138, 0.9437], ["Ga", 0.6984, 0.8596, 0.6742], ["O", 0.5309, 0.2055, 0.7304], ["O", 0.6528, 0.9198, 0.802], ["O", 0.3459, 0.934, 0.9016], ["O", 0.9892, 0.9774, 0.9645], ["Hf", 0.8603, 0.4674, 0.9332], ["O", 0.1013, 0.93, 0.8494], ["O", 0.0065, 0.1755, 0.7589], ["Hf", 0.2965, 0.0087, 0.9354], ["Hf", 0.1526, 0.1223, 0.8336], ["O", 0.789, 0.785, 0.8658], ["O", 0.3573, 0.4856, 0.8545], ["O", 0.0476, 0.465, 0.9101], ["Ga", 0.1951, 0.7174, 0.7302], ["O", 0.5626, 0.4911, 0.9027], ["O", 0.1614, 0.3236, 0.6366], ["O", 0.6661, 0.3129, 0.6372], ["O", 0.773, 0.2883, 0.9045], ["Ga", 0.9734, 0.8188, 0.9444], ["Hf", 0.3988, 0.8117, 0.8796], ["Ga", 0.0603, 0.5882, 0.8292], ["Hf", 0.5712, 0.6008, 0.8685], ["O", 0.8462, 0.0298, 0.6887], ["O", 0.1618, 0.849, 0.6372], ["O", 0.3912, 0.62, 0.7966], ["O", 0.6959, 0.358, 0.9622], ["O", 0.1564, 0.3361, 0.9662], ["O", 0.8629, 0.847, 0.7544], ["O", 0.9303, 0.0188, 0.8155], ["Ga", 0.3558, 0.6958, 0.674], ["O", 0.2425, 0.2929, 0.8016], ["O", 0.0086, 0.669, 0.7412], ["O", 0.1841, 0.1736, 0.6839], ["O", 0.6848, 0.2117, 0.6866], ["O", 0.351, 0.1657, 0.966], ["O", 0.013, 0.503, 0.9646], ["Ga", 0.3568, 0.18, 0.7113], ["O", 0.2733, 0.1263, 0.7499], ["O", 0.3374, 0.1765, 0.6364], ["O", 0.1543, 0.8414, 0.9635], ["O", 0.0826, 0.933, 0.9119], ["Ga", 0.3413, 0.5678, 0.7574], ["O", 0.5719, 0.345, 0.788], ["Hf", 0.8663, 0.7296, 0.7217], ["O", 0.5893, 0.9239, 0.9111], ["Ga", 0.5335, 0.5495, 0.7141], ["O", 0.5253, 0.8544, 0.689], ["O", 0.8448, 0.6536, 0.9645], ["O", 0.315, 0.1875, 0.9133], ["Ga", 0.3964, 0.467, 0.8148], ["O", 0.4671, 0.4802, 0.9623], ["Ga", 0.81, 0.2796, 0.8641], ["Hf", 0.1943, 0.5007, 0.9407], ["O", 0.242, 0.3793, 0.9123], ["O", 0.8296, 0.3293, 0.7373], ["O", 0.9917, 0.4986, 0.6365], ["Ga", 0.9949, 0.1651, 0.6626], ["O", 0.4784, 0.3648, 0.6939], ["O", 0.4611, 0.9713, 0.962], ["O", 0.7005, 0.7135, 0.6956], ["O", 0.7111, 0.0238, 0.7407], ["Ga", 0.1741, 0.0108, 0.6617], ["Ga", 0.6999, 0.3694, 0.7147], ["Ga", 0.5205, 0.1386, 0.6603], ["O", 0.1613, 0.543, 0.7491], ["Ga", 0.9669, 0.4851, 0.757], ["O", 0.917, 0.653, 0.9124], ["Ga", 0.1989, 0.2455, 0.7608], ["Hf", 0.4059, 0.8357, 0.7993], ["O", 0.7694, 0.0924, 0.8662], ["Hf", 0.7734, 0.1034, 0.9209], ["O", 0.9715, 0.3042, 0.6857], ["O", 0.8581, 0.6712, 0.6362], ["O", 0.992, 0.3945, 0.8482], ["O", 0.8495, 0.182, 0.6362], ["O", 0.9138, 0.4875, 0.7958]]}, "structure_after_r2scan": {"lattice_angstrom": [[9.228, 5.328, 0.0], [-9.228, 5.328, 0.0], [0.0, 0.0, 45.667]], "sites_fractional": [["Si", 0.0013, 0.5008, 0.5996], ["Si", 0.1695, 0.8392, 0.6002], ["Si", 0.0037, 0.0034, 0.6009], ["Si", 0.1677, 0.3341, 0.5996], ["Si", 0.3353, 0.6681, 0.6006], ["Si", 0.3365, 0.1705, 0.5996], ["Si", 0.5032, 0.5012, 0.5992], ["Si", 0.6686, 0.8334, 0.601], ["Si", 0.5024, 0.9993, 0.6002], ["Si", 0.6677, 0.3304, 0.6006], ["Si", 0.8375, 0.668, 0.6007], ["Si", 0.8362, 0.1683, 0.5999], ["C", 0.1678, 0.6698, 0.5872], ["C", 0.3361, 0.0027, 0.5866], ["C", 0.1686, 0.1683, 0.5862], ["C", 0.3344, 0.5009, 0.5864], ["C", 0.5019, 0.8332, 0.5867], ["C", 0.5036, 0.3341, 0.5863], ["C", 0.6705, 0.668, 0.5869], ["C", 0.8361, 0.0013, 0.5873], ["C", 0.6689, 0.1661, 0.5863], ["C", 0.8334, 0.4989, 0.5867], ["C", 0.0022, 0.8368, 0.5867], ["C", 0.0024, 0.3354, 0.5862], ["Si", 0.1667, 0.6674, 0.5453], ["Si", 0.3336, 0.0003, 0.5451], ["Si", 0.1668, 0.1667, 0.545], ["Si", 0.3332, 0.5001, 0.5451], ["Si", 0.5003, 0.8331, 0.5453], ["Si", 0.5009, 0.3332, 0.545], ["Si", 0.6675, 0.667, 0.5453], ["Si", 0.8338, 0.0, 0.5454], ["Si", 0.6671, 0.1664, 0.5451], ["Si", 0.8327, 0.4994, 0.5452], ["Si", 0.0002, 0.8342, 0.5452], ["Si", 0.0004, 0.3338, 0.5449], ["C", 0.1667, 0.5, 0.5313], ["C", 0.3333, 0.8333, 0.5313], ["C", 0.1667, 1.0, 0.5313], ["C", 0.3333, 0.3333, 0.5313], ["C", 0.5, 0.6667, 0.5313], ["C", 0.5, 0.1667, 0.5313], ["C", 0.6667, 0.5, 0.5313], ["C", 0.8333, 0.8333, 0.5313], ["C", 0.6667, 1.0, 0.5313], ["C", 0.8333, 0.3333, 0.5313], ["C", 0.0, 0.6667, 0.5313], ["C", 0.0, 0.1667, 0.5313], ["Si", 0.1667, 0.5, 0.4898], ["Si", 0.3333, 0.8333, 0.4898], ["Si", 0.1667, 1.0, 0.4898], ["Si", 0.3333, 0.3333, 0.4898], ["Si", 0.5, 0.6667, 0.4898], ["Si", 0.5, 0.1667, 0.4898], ["Si", 0.6667, 0.5, 0.4898], ["Si", 0.8333, 0.8333, 0.4898], ["Si", 0.6667, 1.0, 0.4898], ["Si", 0.8333, 0.3333, 0.4898], ["Si", 0.0, 0.6667, 0.4898], ["Si", 0.0, 0.1667, 0.4898], ["C", 0.1667, 0.6667, 0.476], ["C", 0.3333, 0.0, 0.476], ["C", 0.1667, 0.1667, 0.476], ["C", 0.3333, 0.5, 0.476], ["C", 0.5, 0.8333, 0.476], ["C", 0.5, 0.3333, 0.476], ["C", 0.6667, 0.6667, 0.476], ["C", 0.8333, 0.0, 0.476], ["C", 0.6667, 0.1667, 0.476], ["C", 0.8333, 0.5, 0.476], ["C", 0.0, 0.8333, 0.476], ["C", 0.0, 0.3333, 0.476], ["Si", 0.1667, 0.6667, 0.4347], ["Si", 0.3333, 0.0, 0.4347], ["Si", 0.1667, 0.1667, 0.4347], ["Si", 0.3333, 0.5, 0.4347], ["Si", 0.5, 0.8333, 0.4347], ["Si", 0.5, 0.3333, 0.4347], ["Si", 0.6667, 0.6667, 0.4347], ["Si", 0.8333, 0.0, 0.4347], ["Si", 0.6667, 0.1667, 0.4347], ["Si", 0.8333, 0.5, 0.4347], ["Si", 0.0, 0.8333, 0.4347], ["Si", 0.0, 0.3333, 0.4347], ["C", 1.0, 0.5, 0.421], ["C", 0.1667, 0.8333, 0.421], ["C", 0.0, 0.0, 0.421], ["C", 0.1667, 0.3333, 0.421], ["C", 0.3333, 0.6667, 0.421], ["C", 0.3333, 0.1667, 0.421], ["C", 0.5, 0.5, 0.421], ["C", 0.6667, 0.8333, 0.421], ["C", 0.5, 1.0, 0.421], ["C", 0.6667, 0.3333, 0.421], ["C", 0.8333, 0.6667, 0.421], ["C", 0.8333, 0.1667, 0.421], ["Si", 1.0, 0.5, 0.3795], ["Si", 0.1667, 0.8333, 0.3795], ["Si", 0.0, 0.0, 0.3795], ["Si", 0.1667, 0.3333, 0.3795], ["Si", 0.3333, 0.6667, 0.3795], ["Si", 0.3333, 0.1667, 0.3795], ["Si", 0.5, 0.5, 0.3795], ["Si", 0.6667, 0.8333, 0.3795], ["Si", 0.5, 1.0, 0.3795], ["Si", 0.6667, 0.3333, 0.3795], ["Si", 0.8333, 0.6667, 0.3795], ["Si", 0.8333, 0.1667, 0.3795], ["C", 0.1667, 0.6667, 0.3657], ["C", 0.3333, 0.0, 0.3657], ["C", 0.1667, 0.1667, 0.3657], ["C", 0.3333, 0.5, 0.3657], ["C", 0.5, 0.8333, 0.3657], ["C", 0.5, 0.3333, 0.3657], ["C", 0.6667, 0.6667, 0.3657], ["C", 0.8333, 0.0, 0.3657], ["C", 0.6667, 0.1667, 0.3657], ["C", 0.8333, 0.5, 0.3657], ["C", 0.0, 0.8333, 0.3657], ["C", 0.0, 0.3333, 0.3657], ["H", 0.1667, 0.6667, 0.3423], ["H", 0.3333, 0.0, 0.3423], ["H", 0.1667, 0.1667, 0.3423], ["H", 0.3333, 0.5, 0.3423], ["H", 0.5, 0.8333, 0.3423], ["H", 0.5, 0.3333, 0.3423], ["H", 0.6667, 0.6667, 0.3423], ["H", 0.8333, 0.0, 0.3423], ["H", 0.6667, 0.1667, 0.3423], ["H", 0.8333, 0.5, 0.3423], ["H", 0.0, 0.8333, 0.3423], ["H", 0.0, 0.3333, 0.3423], ["Si", 0.9997, 0.4984, 0.0016], ["Si", 0.1625, 0.8332, 0.0004], ["Si", 0.9959, 0.9953, 0.9995], ["Si", 0.1625, 0.3297, 0.0014], ["Si", 0.3327, 0.6671, 0.0033], ["Si", 0.3351, 0.1671, 0.0009], ["Si", 0.4928, 0.4946, 0.998], ["Si", 0.6635, 0.8321, 0.9989], ["Si", 0.4919, 0.9955, 0.9987], ["Si", 0.6684, 0.3352, 0.9979], ["Si", 0.8315, 0.6618, 0.0002], ["Si", 0.8283, 0.164, 0.9986], ["C", 0.1646, 0.6672, 0.0142], ["C", 0.3297, 0.9973, 0.014], ["C", 0.1647, 0.1635, 0.0134], ["C", 0.3309, 0.4981, 0.0144], ["C", 0.4994, 0.8345, 0.0142], ["C", 0.5019, 0.3347, 0.0131], ["C", 0.6631, 0.6634, 0.0118], ["C", 0.8308, 0.999, 0.0128], ["C", 0.6611, 0.1641, 0.0118], ["C", 0.8327, 0.4974, 0.014], ["C", 0.9962, 0.8299, 0.0141], ["C", 0.9949, 0.3296, 0.014], ["Si", 0.1659, 0.667, 0.0556], ["Si", 0.3328, 0.9993, 0.0552], ["Si", 0.1661, 0.1658, 0.0549], ["Si", 0.3335, 0.4994, 0.0554], ["Si", 0.5006, 0.8343, 0.0553], ["Si", 0.5011, 0.3342, 0.0546], ["Si", 0.6658, 0.6658, 0.0543], ["Si", 0.8328, 0.9999, 0.0545], ["Si", 0.6651, 0.166, 0.0542], ["Si", 0.8329, 0.4992, 0.0552], ["Si", 0.9994, 0.8327, 0.0552], ["Si", 0.9984, 0.3321, 0.0552], ["C", 0.1667, 0.5, 0.0688], ["C", 0.3333, 0.8333, 0.0688], ["C", 0.1667, 1.0, 0.0688], ["C", 0.3333, 0.3333, 0.0688], ["C", 0.5, 0.6667, 0.0688], ["C", 0.5, 0.1667, 0.0688], ["C", 0.6667, 0.5, 0.0688], ["C", 0.8333, 0.8333, 0.0688], ["C", 0.6667, 1.0, 0.0688], ["C", 0.8333, 0.3333, 0.0688], ["C", 0.0, 0.6667, 0.0688], ["C", 0.0, 0.1667, 0.0688], ["Si", 0.1667, 0.5, 0.1103], ["Si", 0.3333, 0.8333, 0.1103], ["Si", 0.1667, 1.0, 0.1103], ["Si", 0.3333, 0.3333, 0.1103], ["Si", 0.5, 0.6667, 0.1103], ["Si", 0.5, 0.1667, 0.1103], ["Si", 0.6667, 0.5, 0.1103], ["Si", 0.8333, 0.8333, 0.1103], ["Si", 0.6667, 1.0, 0.1103], ["Si", 0.8333, 0.3333, 0.1103], ["Si", 0.0, 0.6667, 0.1103], ["Si", 0.0, 0.1667, 0.1103], ["C", 0.1667, 0.6667, 0.1241], ["C", 0.3333, 0.0, 0.1241], ["C", 0.1667, 0.1667, 0.1241], ["C", 0.3333, 0.5, 0.1241], ["C", 0.5, 0.8333, 0.1241], ["C", 0.5, 0.3333, 0.1241], ["C", 0.6667, 0.6667, 0.1241], ["C", 0.8333, 0.0, 0.1241], ["C", 0.6667, 0.1667, 0.1241], ["C", 0.8333, 0.5, 0.1241], ["C", 0.0, 0.8333, 0.1241], ["C", 0.0, 0.3333, 0.1241], ["Si", 0.1667, 0.6667, 0.1654], ["Si", 0.3333, 0.0, 0.1654], ["Si", 0.1667, 0.1667, 0.1654], ["Si", 0.3333, 0.5, 0.1654], ["Si", 0.5, 0.8333, 0.1654], ["Si", 0.5, 0.3333, 0.1654], ["Si", 0.6667, 0.6667, 0.1654], ["Si", 0.8333, 0.0, 0.1654], ["Si", 0.6667, 0.1667, 0.1654], ["Si", 0.8333, 0.5, 0.1654], ["Si", 0.0, 0.8333, 0.1654], ["Si", 0.0, 0.3333, 0.1654], ["C", 1.0, 0.5, 0.1791], ["C", 0.1667, 0.8333, 0.1791], ["C", 0.0, 0.0, 0.1791], ["C", 0.1667, 0.3333, 0.1791], ["C", 0.3333, 0.6667, 0.1791], ["C", 0.3333, 0.1667, 0.1791], ["C", 0.5, 0.5, 0.1791], ["C", 0.6667, 0.8333, 0.1791], ["C", 0.5, 1.0, 0.1791], ["C", 0.6667, 0.3333, 0.1791], ["C", 0.8333, 0.6667, 0.1791], ["C", 0.8333, 0.1667, 0.1791], ["Si", 1.0, 0.5, 0.2205], ["Si", 0.1667, 0.8333, 0.2205], ["Si", 0.0, 0.0, 0.2205], ["Si", 0.1667, 0.3333, 0.2205], ["Si", 0.3333, 0.6667, 0.2205], ["Si", 0.3333, 0.1667, 0.2205], ["Si", 0.5, 0.5, 0.2205], ["Si", 0.6667, 0.8333, 0.2205], ["Si", 0.5, 1.0, 0.2205], ["Si", 0.6667, 0.3333, 0.2205], ["Si", 0.8333, 0.6667, 0.2205], ["Si", 0.8333, 0.1667, 0.2205], ["C", 0.1667, 0.6667, 0.2344], ["C", 0.3333, 0.0, 0.2344], ["C", 0.1667, 0.1667, 0.2344], ["C", 0.3333, 0.5, 0.2344], ["C", 0.5, 0.8333, 0.2344], ["C", 0.5, 0.3333, 0.2344], ["C", 0.6667, 0.6667, 0.2344], ["C", 0.8333, 0.0, 0.2344], ["C", 0.6667, 0.1667, 0.2344], ["C", 0.8333, 0.5, 0.2344], ["C", 0.0, 0.8333, 0.2344], ["C", 0.0, 0.3333, 0.2344], ["H", 0.1667, 0.6667, 0.2578], ["H", 0.3333, 0.0, 0.2578], ["H", 0.1667, 0.1667, 0.2578], ["H", 0.3333, 0.5, 0.2578], ["H", 0.5, 0.8333, 0.2578], ["H", 0.5, 0.3333, 0.2578], ["H", 0.6667, 0.6667, 0.2578], ["H", 0.8333, 0.0, 0.2578], ["H", 0.6667, 0.1667, 0.2578], ["H", 0.8333, 0.5, 0.2578], ["H", 0.0, 0.8333, 0.2578], ["H", 0.0, 0.3333, 0.2578], ["O", 0.2186, 0.6536, 0.862], ["Hf", 0.3436, 0.3748, 0.6622], ["Hf", 0.1754, 0.4501, 0.8757], ["Hf", 0.8473, 0.0017, 0.772], ["Ga", 0.5481, 0.8706, 0.7287], ["O", 0.5015, 0.9967, 0.6357], ["O", 0.46, 0.053, 0.7926], ["O", 0.3618, 0.6664, 0.9129], ["O", 0.1268, 0.2243, 0.8665], ["O", 0.702, 0.5327, 0.7317], ["O", 0.4947, 0.4904, 0.6345], ["Ga", 0.8313, 0.1783, 0.711], ["O", 0.2104, 0.7291, 0.8058], ["O", 0.5584, 0.7799, 0.8586], ["Hf", 0.7348, 0.4571, 0.8148], ["Ga", 0.1347, 0.154, 0.9051], ["Ga", 0.4833, 0.1219, 0.8317], ["O", 0.207, 0.7055, 0.6902], ["O", 0.8196, 0.1662, 0.9627], ["Hf", 0.7539, 0.9381, 0.8411], ["O", 0.0256, 0.8354, 0.6891], ["O", 0.65, 0.8352, 0.9634], ["O", 0.3585, 0.416, 0.7451], ["O", 0.4533, 0.9406, 0.8412], ["O", 0.3819, 0.8349, 0.7508], ["Ga", 0.8509, 0.3396, 0.6594], ["O", 0.8583, 0.5059, 0.6868], ["O", 0.3322, 0.6741, 0.9671], ["O", 0.6763, 0.283, 0.8405], ["O", 0.5271, 0.6931, 0.7393], ["O", 0.3252, 0.6602, 0.6358], ["Hf", 0.9745, 0.7809, 0.8744], ["O", 0.916, 0.6136, 0.8459], ["Ga", 0.4716, 0.1874, 0.7663], ["O", 0.3661, 0.1915, 0.8381], ["O", 0.0192, 0.0187, 0.6378], ["O", 0.3572, 0.0531, 0.6831], ["O", 0.603, 0.5396, 0.8285], ["O", 0.3825, 0.5464, 0.6878], ["O", 0.6686, 0.829, 0.636], ["Ga", 0.4213, 0.3815, 0.9282], ["O", 0.9512, 0.1063, 0.9127], ["Hf", 0.0076, 0.6717, 0.6626], ["Ga", 0.491, 0.8158, 0.9438], ["Ga", 0.7052, 0.862, 0.6737], ["O", 0.5396, 0.2113, 0.7297], ["O", 0.6606, 0.922, 0.8019], ["O", 0.3582, 0.9465, 0.9013], ["O", 0.9897, 0.9766, 0.9641], ["Hf", 0.8617, 0.4709, 0.934], ["O", 0.1078, 0.9374, 0.8496], ["O", 0.0164, 0.1794, 0.7584], ["Hf", 0.301, 0.0115, 0.9357], ["Hf", 0.1592, 0.1289, 0.8334], ["O", 0.7967, 0.7885, 0.8653], ["O", 0.3652, 0.493, 0.8548], ["O", 0.0519, 0.4684, 0.9102], ["Ga", 0.2023, 0.7201, 0.7298], ["O", 0.5678, 0.496, 0.9028], ["O", 0.1641, 0.3243, 0.6364], ["O", 0.6688, 0.3124, 0.6371], ["O", 0.7773, 0.2899, 0.9049], ["Ga", 0.9774, 0.82, 0.9443], ["Hf", 0.408, 0.8206, 0.8798], ["Ga", 0.0688, 0.5939, 0.8292], ["Hf", 0.5787, 0.6068, 0.8688], ["O", 0.8527, 0.0319, 0.6883], ["O", 0.1651, 0.8497, 0.6369], ["O", 0.4026, 0.6263, 0.7964], ["O", 0.6962, 0.3575, 0.9621], ["O", 0.158, 0.336, 0.9661], ["O", 0.8724, 0.8537, 0.7539], ["O", 0.9391, 0.0246, 0.8151], ["Ga", 0.3636, 0.7007, 0.6734], ["O", 0.2497, 0.301, 0.8015], ["O", 0.0159, 0.6717, 0.7412], ["O", 0.1884, 0.1738, 0.6838], ["O", 0.6935, 0.2136, 0.6865], ["O", 0.3523, 0.1671, 0.9657], ["O", 0.0145, 0.5038, 0.9647], ["Ga", 0.3641, 0.1836, 0.7108], ["O", 0.2841, 0.1334, 0.7499], ["O", 0.3372, 0.1779, 0.636], ["O", 0.1569, 0.8418, 0.9632], ["O", 0.089, 0.9371, 0.9119], ["Ga", 0.3516, 0.574, 0.7573], ["O", 0.5871, 0.3499, 0.7874], ["Hf", 0.874, 0.7336, 0.7213], ["O", 0.5952, 0.9258, 0.9112], ["Ga", 0.5403, 0.5524, 0.7135], ["O", 0.5332, 0.8588, 0.6887], ["O", 0.848, 0.6531, 0.9641], ["O", 0.3218, 0.1926, 0.913], ["Ga", 0.4044, 0.4731, 0.8154], ["O", 0.4702, 0.4835, 0.9624], ["Ga", 0.8184, 0.2841, 0.8646], ["Hf", 0.1961, 0.5016, 0.9415], ["O", 0.248, 0.3842, 0.9126], ["O", 0.8406, 0.3338, 0.737], ["O", 0.9955, 0.4997, 0.6362], ["Ga", 0.9994, 0.1656, 0.6618], ["O", 0.4822, 0.3676, 0.6934], ["O", 0.4635, 0.9726, 0.9619], ["O", 0.7078, 0.7165, 0.6952], ["O", 0.7197, 0.0284, 0.7406], ["Ga", 0.1809, 0.0143, 0.6609], ["Ga", 0.7107, 0.3738, 0.7147], ["Ga", 0.5296, 0.139, 0.6604], ["O", 0.1706, 0.5471, 0.7488], ["Ga", 0.9765, 0.4892, 0.7573], ["O", 0.923, 0.6568, 0.9122], ["Ga", 0.2092, 0.2519, 0.7606], ["Hf", 0.4152, 0.84, 0.799], ["O", 0.7762, 0.0961, 0.8654], ["Hf", 0.7788, 0.1057, 0.9216], ["O", 0.979, 0.3064, 0.685], ["O", 0.861, 0.6709, 0.636], ["O", 0.0005, 0.4001, 0.8487], ["O", 0.8519, 0.182, 0.636], ["O", 0.9231, 0.4914, 0.7959]]}, "definitions": "The barrier for holes is the channel's valence edge less the insulator's, and that for electrons is the insulator's conduction edge less the channel's. By our own rule, the glass's valence edge passes over one filled level for every 20 anions, which in oxides usually puts it 0.2 to 0.7 eV under the highest, and with nitrogen can put it further. Its conduction edge passes over up to as many empty levels that are spread over fewer than ten atoms.", "run_times": ["r²SCAN and HSE06 on the channel's crystal (8 atoms): 8 s on 16 vCPUs (Intel Xeon).", "melt, quench and vibrations of the glass with PET-MAD, 6 runs (108 atoms): 5,828 to 6,264 s each on 4 vCPUs (AMD EPYC).", "r²SCAN relaxation of the glass in the DFT code, 6 runs (108 atoms): 236 to 1,474 s each on 16 vCPUs (AMD EPYC, Intel Xeon).", "levels of the glass in the DFT code, once with HSE06 and twice with dielectric-dependent PBE0, 6 runs (108 atoms): 441 to 980 s each on 16 vCPUs (AMD EPYC, Intel Xeon).", "melt and quench of the insulator on the channel with PET-MAD, 10 runs (288 atoms): 578 to 1,824 s each on 16 vCPUs (AMD EPYC, Intel Xeon).", "r²SCAN relaxation of the stack in the DFT code, 10 runs (384 atoms): 225 to 684 s each on 16 vCPUs (Intel Xeon)."]}